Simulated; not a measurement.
{"formula": "Zr3Al2", "space_group": "P4_2/mnm", "property": "orbital make-up of the electronic states", "method": {"name": "r²SCAN, with Löwdin's projections of the states", "program": "our DFT code", "known_error": "In our tests on 61 crystals, our DFT code and VASP agreed within 0.05 eV on a centre and 1 point on a share nine times in ten, but another choice of orbitals often changes a share by 10 to 60% of itself, and typically moves a centre by 0.1 eV, or by 0.3 for an early metal's d and 0.7 for a metal's p."}, "notes": ["Our DFT code projects the states on free atoms' orbitals, made orthogonal by Löwdin's method, and our own script averages over energy, so counts and shares are approximate.", "A shell's centre is the mean energy of the middle 80% of its filled states, over all its element's atoms, and its marks are the means around their 10% and 90% points. Its count includes its share of the bonds, so a formally empty shell has one too.", "Energies are from the Fermi level, and states are counted down to −17 eV. A shell may have gaps between its marks, so its centre is a mean and needn't be a level. Weight in a distant band can pull a mark far out, and the centre too.", "Densities of states are of both spins, and are converged to about 5%, except beside narrow peaks and in dips. Those at the Fermi level are averaged over about 0.1 eV, so beside a steep edge they take in its tail.", "The rest of the states lies in shells that aren't named, such as most elements' outer s, or in no orbital, as between the atoms. Most metals' empty p shells aren't projected on, so their neighbours' counts and shares take in part of that weight."], "caution": "The crystal's structure or ground state is in some doubt; see the notes after the results.", "structure": {"cell": {"a": 7.66, "c": 6.977}, "sites": [["Zr", "4d", 0, 0.5, 0.25], ["Zr", "4f", 0.1582, 0.1582, 0], ["Zr", "4g", 0.3025, 0.6975, 0], ["Al", "8j", 0.3792, 0.3792, 0.2151]], "relaxed_in": "r²SCAN", "starting_structure": "a calculated one from the Materials Project"}, "values": {"filled_shells": {"Zr 4d": {"electrons_per_atom": 3.1, "centre_eV": -1.26, "lower_mark_eV": -3.8, "upper_mark_eV": -0.2}, "Al 3p": {"electrons_per_atom": 2.3, "centre_eV": -2.11, "lower_mark_eV": -5.0, "upper_mark_eV": -0.6}}, "states_at_the_fermi_level_per_eV_per_atom": 1.03, "mean_states_per_eV_per_atom_in_ranges_from_the_fermi_level": {"−1.5 to 0 eV": 1.12, "−0.3 to 0 eV": 1.06, "0 to 0.3 eV": 0.81, "0 to 1.5 eV": 0.57}, "shares_at_the_fermi_level_percent": {"Zr 4d": 81, "Al 3p": 9, "the rest": 10}, "states_at_the_fermi_level_per_eV_per_atom_of_its_element": {"Zr 4d": 1.39, "Al 3p": 0.22}}, "ground_state": {"method": "r²SCAN", "program": "our DFT code", "energy_above_hull_meV_per_atom": 37, "magnetic_order": "none"}, "notes_on_the_results": {"notes": ["Within 1.5 eV of the Fermi level the density of states, per eV and atom and averaged over about 0.1 eV, is highest (1.40) at −0.80 eV. It stays above half of that from −1.88 to +0.28 eV. Within 1.5 eV of the Fermi level it is lowest (0.38) at +1.25 eV.", "The remaining notes are on the crystal's structure and ground state.", "Learned potentials relaxed some other structures of this formula and put them higher, and DFT didn't calculate them, so one may still be lower."]}, "run_times": {"this_property": ["Our DFT code, r²SCAN single point with density of states (20 atoms, 5×5×5 k-mesh, 810-point k-mesh for the density of states): 30 s on 16 vCPUs (AMD EPYC)."]}}